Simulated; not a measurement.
{"formula": "Mg2Zn3SeS4", "space_group": "I-4m2", "property": "lattice thermal conductivity", "of": {"temperature_K": 600}, "method": {"name": "the phonons' Boltzmann equation with three-phonon, four-phonon and isotope scattering, and wave-like tunnelling between branches, on forces from r²SCAN", "program": "The DFT code, phono3py 4.13 and FourPhonon 1.3, with our own scripts for the force constants", "known_error": "In our test of r²SCAN near 300 K on 44 crystals that are bonded in three dimensions, it lay typically 13% above single crystals' measured values and 50% above polycrystals', and one in ten was off by a factor of 2."}, "notes": ["Mg and Zn are ordered here on sites with like surroundings, over which a real sample may mix them at random. The conductivity is the ordered model's. Scattering by disorder is left out, so the disordered alloy's may be several times lower, above all where it mixes unlike masses.", "The conductivity is a mean over directions, for the perfect lattice as it is at 0 K, whether or not that survives to this temperature.", "The force constants were fitted to the forces in 128 randomly displaced supercells, with Born charges found by perturbation theory with r²SCAN.", "The strongest bonds set the cubic forces' share, which says little of a loosely held atom.", "The carriers' medians are weighted by the heat that each mode carries, and that of the free path needn't be the product of the other two. These medians follow whichever modes still carry the heat, so more scattering can raise them.", "Branches are counted from the lowest at each wavevector.", "The phonons' mesh has 1,014 wavevectors, and a listed mode's share of the heat is that of all its equivalent wavevectors together. The modes nearest Γ also stand for the longer waves that the mesh misses, so their shares, and those of the lowest frequencies, depend on the mesh. The four-phonon rates are sampled at random, so the lifetime and share of a mode that is scattered mostly that way can be far off.", "Tunnelling between branches is in the conductivity, and is left out of the shares of the heat and of the medians.", "The grains' walls are taken to scatter every phonon. The values by axis within one grain have the bulk crystal's tunnelling.", "An element's sites are numbered in the order in which the structure lists them.", "Wavevectors q are in the reciprocal axes of the conventional cell.", "The remaining notes are on the crystal's structure and ground state.", "The gap in r²SCAN is typically 20 to 30% too narrow, by our tests."], "values": {"conductivity_W_per_m_K": 5.9, "conductivity_by_axis_W_per_m_K": {"a": 6.8, "b": 6.8, "c": 3.9}, "isotopically_pure_conductivity_W_per_m_K": 6.0, "conductivity_in_100_nm_grains_W_per_m_K": 3.8, "conductivity_by_axis_within_one_100_nm_grain_W_per_m_K": {"a": 4.6, "b": 4.6, "c": 2.1}, "frequency_below_which_heat_is_carried_in_100_nm_grains_cm-1": {"50%": 65, "90%": 133}, "percent_of_heat_by_the_lowest_three_branches_in_100_nm_grains": 55, "lattice_thermal_diffusivity_mm2_per_s": 3.1, "isochoric_heat_capacity_MJ_per_m3_K": 1.88, "heat_carriers": {"median_free_path_nm": 45, "median_speed_km_per_s": 2.5, "median_lifetime_ps": 18, "percent_of_heat_capacity_that_carries_half_the_heat": 1.4}, "frequency_below_which_heat_is_carried_cm-1": {"50%": 54, "90%": 109}, "percent_of_heat_by_frequency_cm-1": {"0 to 20": 10, "20 to 40": 20, "40 to 60": 29, "60 to 80": 21, "80 to 100": 8, "100 to 120": 4, "120 to 140": 3, "140 to 160": 3, "over 160": 3}, "percent_of_heat_by_branch": {"1": 25, "2": 22, "3": 20, "4": 7, "5": 5, "6": 4, "7 to 30": 16}, "modes_that_carry_the_most_heat": [{"branch": 2, "at": "q = (1/13, 0, 1/3)", "equivalent_wavevectors": 8, "frequency_cm-1": 20, "speed_km_per_s": 2.7, "lifetime_ps": 97, "percent_of_heat": 3.3}, {"branch": 3, "at": "q = (1/13, 0, 0)", "equivalent_wavevectors": 4, "frequency_cm-1": 37, "speed_km_per_s": 5.5, "lifetime_ps": 34, "percent_of_heat": 3.0}, {"branch": 3, "at": "q = (1/13, 0, 1/3)", "equivalent_wavevectors": 8, "frequency_cm-1": 45, "speed_km_per_s": 5.3, "lifetime_ps": 18, "percent_of_heat": 2.5}, {"branch": 1, "at": "q = (1/13, 0, 1/3)", "equivalent_wavevectors": 8, "frequency_cm-1": 18, "speed_km_per_s": 2.5, "lifetime_ps": 86, "percent_of_heat": 2.4}, {"branch": 3, "at": "q = (0, 0, 1/3)", "equivalent_wavevectors": 2, "frequency_cm-1": 20, "speed_km_per_s": 5.1, "lifetime_ps": 110, "percent_of_heat": 2.1}, {"branch": 2, "at": "q = (2/13, 1/13, 1/3)", "equivalent_wavevectors": 16, "frequency_cm-1": 43, "speed_km_per_s": 3.1, "lifetime_ps": 29, "percent_of_heat": 1.8}, {"branch": 2, "at": "q = (1/13, 0, 0)", "equivalent_wavevectors": 4, "frequency_cm-1": 22, "speed_km_per_s": 3.3, "lifetime_ps": 53, "percent_of_heat": 1.7}, {"branch": 1, "at": "q = (1/13, 1/13, 1/3)", "equivalent_wavevectors": 8, "frequency_cm-1": 24, "speed_km_per_s": 2.6, "lifetime_ps": 54, "percent_of_heat": 1.6}], "heat_capacity_weighted_anharmonic_linewidth_percent_of_frequency": 3.2, "cubic_forces_at_classical_thermal_displacements_percent_of_harmonic": 29, "four_phonon_percent_of_heat_carrying_phonons_scattering": 22, "tunnelling_percent_of_conductivity": 5}, "structure": {"cell": {"a": 3.917, "c": 27.898}, "sites": [["Mg", "4e", 0, 0, 0.1925], ["Zn", "2a", 0, 0, 0], ["Zn", "4e", 0, 0, 0.4066], ["Se", "2c", 0, 0.5, 0.25], ["S", "4f", 0, 0.5, 0.0467], ["S", "4f", 0, 0.5, 0.6403]], "relaxed_in": "r²SCAN", "starting_structure": "a calculated one, made by putting other elements into a structure from the Materials Project or the Crystallography Open Database and relaxing it with the learned potential PET-OMat"}, "ground_state": {"method": "r²SCAN", "program": "dft", "energy_above_hull_meV_per_atom": 41, "magnetic_order": "none"}, "notes_on_the_results": {"notes": ["The conductivity would be 30% higher without four-phonon scattering, and 1% lower in the relaxation-time approximation.", "Our own correction for the longest sound waves, which phono3py's mesh samples poorly, gives 9% of the conductivity.", "Tunnelling isn't calculated again for the mean values without four-phonon scattering, with one isotope of each element and in grains, but is held at 0.28 W/(m K).", "By the fitted force constants, the lowest optical mode at Γ is 60 cm⁻¹, moving the atoms mostly perpendicular to c, with 48% of its kinetic energy on Se, 25% on Zn (18% on Zn2), 16% on Mg and 11% on S; and the lowest mode of the waves that double the cell, at the zone-boundary point q = (0, 0, 1), is 31 cm⁻¹, moving the atoms mostly perpendicular to c, with 60% of its kinetic energy on Zn (38% on Zn2 and 22% on Zn1) and 31% on S (19% on S1 and 12% on S2). Under 40 cm⁻¹ the fit can be off by tens of cm⁻¹, and can hide a weak instability.", "A separate calculation of its harmonic spectrum, by frozen waves, found no imaginary mode at its own wavevectors."]}, "run_times": {"this_property": ["Drawing of randomly displaced supercells: 2 s on 4 vCPUs (AMD EPYC).", "r²SCAN single point, 108 runs: from 9 s (50 atoms, 5 k-points) to 32 s (50 atoms, 2×2×2 k-mesh) on 16 vCPUs (AMD EPYC), summing to 27 min.", "r²SCAN single point, 24 runs (30 atoms, 12 k-points): 23 to 39 s each on 4 vCPUs (AMD EPYC), summing to 11 min.", "r²SCAN DFPT permittivity and Born charges with their ground state (10 atoms, 81 k-points, further k-points of its own for the field's response): 20 s on 16 vCPUs (AMD EPYC).", "phono3py and FourPhonon, phonon Boltzmann transport with three-phonon scattering and randomly sampled four-phonon processes, after a fit of force constants to given forces (10 atoms, 1,014 three-phonon q-points): 4.1 min on 16 vCPUs (Intel Xeon).", "Together these used 9.1 vCPU-hours."]}}